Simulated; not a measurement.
{"formula": "FeCm2SbO7", "space_group": "Imma", "property": "relaxed structure and formation energy", "method": {"name": "r²SCAN+U (U = 2.5 eV on Fe)", "program": "dft", "known_error": "On oxides and halides with a U in our tests, it missed measured formation enthalpies by 0.03 eV per atom and volumes by 1% on average."}, "notes": ["DFT took every step of the relaxation. No distortion of lower symmetry was looked for, except any that an order of spins or orbitals brings, so the crystal may be unstable against one.", "The values with spin–orbit coupling rest on a further run, with no atom moved and the spins started along c. All the others leave it out. With Pa to Cm we haven't tested the coupling's effect on the formation energy against measurement, and it can differ much between functionals and between programs.", "The hull is built from a list of measured and predicted phases of these elements, in the same method. Most of those were relaxed by a learned potential and then loosely by DFT, which in a few left the potential's cell as it was.", "The energies of the metals with a U, and of O₂, F₂ and Cl₂, each have a shift that is fitted to measured formation enthalpies.", "The density takes Cm's mass number as 247.", "A label such as Cm1 counts that element's sites, in the structure's order.", "Our list of phases has no other structure of this formula, so none was compared.", "Nearly all the compounds of Cm from which the hull is built are copies of like elements' compounds, so a missing competing phase is likelier than usual.", "Curium has no stable isotope, so this crystal is radioactive.", "In our tests on oxides, the gap in r²SCAN with a U missed measured ones by 0.5 eV on average, and was about as often too wide as too narrow.", "With spin–orbit coupling a gap in r²SCAN+U is usually too narrow, so it needn't be nearer the real one than the gap without.", "r²SCAN+U can choose the wrong magnetic order, or give one to a crystal that really has none."], "structure": {"cell": {"a": 7.334, "b": 7.429, "c": 10.406}, "sites": [["Fe", "4c", 0.25, 0.25, 0.25], ["Cm", "4a", 0, 0, 0], ["Cm", "4d", 0.25, 0.25, 0.75], ["Sb", "4b", 0, 0, 0.5], ["O", "4e", 0, 0.25, 0.1671], ["O", "4e", 0, 0.25, 0.5748], ["O", "4e", 0, 0.25, 0.8738], ["O", "16j", 0.1992, 0.0395, 0.3752]], "relaxed_in": "r²SCAN+U (U = 2.5 eV on Fe)", "before_relaxation": {"source": "a guess, made by putting other elements into another crystal's structure, with its cell estimated from like compounds, by learned potentials and a fit to DFT's volumes", "space_group": "Imma", "cell": {"a": 7.308, "b": 7.426, "c": 10.386}, "sites": [["Fe", "4c", 0.25, 0.25, 0.25], ["Cm", "4a", 0, 0, 0], ["Cm", "4d", 0.25, 0.25, 0.75], ["Sb", "4b", 0, 0, 0.5], ["O", "4e", 0, 0.25, 0.1659], ["O", "4e", 0, 0.25, 0.5763], ["O", "4e", 0, 0.25, 0.8741], ["O", "16j", 0.2001, 0.0392, 0.3751]]}}, "values": {"formation_energy_eV_per_atom": -2.643, "energy_above_hull_meV_per_atom": 1, "band_gap_eV": 2.02, "gap_is_direct": false, "least_direct_gap_eV": 2.2, "density_g_per_cm3": 9.18, "volume_Å3_per_atom": 12.89, "magnetic_order": "antiferromagnetic", "kind_of_order_is_decided_in_this_method": true, "net_moment_μB_per_formula_unit": 0.0, "formation_energy_with_spin_orbit_eV_per_atom": -2.625, "band_gap_with_spin_orbit_eV": 1.75, "dimensions_of_bonding": 3, "is_polar": false, "nearest_neighbours_Å": {"Sb–O": 1.98, "Fe–O": 2.03, "Cm–O": 2.24}, "neighbours": {"Fe": "6 O (2 at 2.03 and 4 at 2.07 Å) [FeO₆ octahedron, angles 82 to 98°]", "Cm1": "8 O (2 at 2.27, 2 at 2.54 and 4 at 2.58 Å)", "Cm2": "8 O (2 at 2.24, 4 at 2.54 and 2 at 2.59 Å, the nearest two 180° apart)", "Sb": "6 O (4 at 1.98 and 2 at 2.01 Å) [SbO₆ octahedron, angles 83 to 97°]", "O1": "2 Fe at 2.03 Å (130° apart) and 2 Cm at 2.54 Å", "O2": "2 Sb at 2.01 Å (135° apart) and 2 Cm at 2.59 Å", "O3": "4 Cm (2 at 2.24 and 2 at 2.27 Å)", "O4": "1 Sb at 1.98 Å, 1 Fe at 2.07 Å (Sb–O–Fe 131°) and 2 Cm at 2.54 and 2.58 Å"}, "shortest_distances_of_other_pairs_Å": {"Fe–Fe": 3.67, "Cm–Cm": 3.67, "Cm–Sb": 3.67, "Fe–Cm": 3.68, "Fe–Sb": 3.68, "Sb–Sb": 3.71}, "lowest_mixture_of_other_formulas": [{"formula": "CmSbO4", "space_group": "P2_1/c", "share_of_atoms": 0.436, "formation_energy_eV_per_atom": -2.579, "structure_is_by_analogy": true}, {"formula": "Fe5Cm3O12", "space_group": "Ia-3d", "share_of_atoms": 0.364, "formation_energy_eV_per_atom": -2.473, "structure_is_by_analogy": true}, {"formula": "Cm3SbO7", "space_group": "Cmcm", "share_of_atoms": 0.2, "formation_energy_eV_per_atom": -3.098, "structure_is_by_analogy": true}], "energy_above_that_mixture_meV_per_atom": 1}, "notes_on_the_results": {"notes": ["Through its 6 O, Fe shares edges with 6 Cm, and corners with 2 Fe (Fe–O–Fe 130°) and 4 Sb. Through its 8 O, Cm1 shares edges with 4 Fe, 6 Cm and 2 Sb. Through its 8 O, Cm2 shares edges with 2 Fe, 6 Cm and 4 Sb. Through its 6 O, Sb shares edges with 6 Cm, and corners with 4 Fe and 2 Sb (Sb–O–Sb 135°).", "The formation energy is relative to Fe's fitted energy, antiferromagnetic distorted double hcp Cm, rhombohedral Sb and O₂'s fitted energy.", "The relaxed crystal is itself among the listed phases, one built by analogy with a form of Sm₂FeSbO₇.", "Occupations of the d shells' natural orbitals, out of 1 for each spin, with U = 2.5 eV on Fe: Fe, majority 1.00 × 3, 0.99 × 2 and minority 0.29, 0.22, 0.09 × 2, 0.06.", "The band gap is indirect, from a point near k = (0.35, 0.59, 0.27) to Γ. The least direct gap lies at the zone-boundary point k = (0.5, 0.5, 0). Here k is in the reciprocal axes of the conventional cell."]}, "run_times": {"relaxation_and_ground_state": ["r²SCAN+U single point, 15 runs (22 atoms, spin-polarised): from 51 s (3×3×3 k-mesh, light settings) to 6.6 min (45 k-points) on 4 vCPUs (Intel Xeon), summing to 22 min.", "r²SCAN+U single point, 19 runs (spin-polarised): from 8 s (22 atoms, 3×3×3 k-mesh, light settings) to 1.7 min (22 atoms, 5×5×5 k-mesh) on 16 vCPUs, summing to 16 min.", "r²SCAN+U relaxation, 3 runs (22 atoms, spin-polarised): from 69 s (3×3×3 k-mesh, 6 steps) to 6.0 min (5×5×5 k-mesh, 6 steps) on 16 vCPUs (Intel Xeon), summing to 9.8 min.", "r²SCAN+U single point with band energies, 4 runs (22 atoms, spin-polarised): from 40 s (3×3×3 k-mesh, bands at 15 k-points) to 2.7 min (5×5×5 k-mesh, bands at 132 k-points) on 16 vCPUs (Intel Xeon), summing to 7.5 min.", "r²SCAN+U+SOC single point with band energies, 2 runs (22 atoms, 3×3×3 k-mesh): 3.0 min (bands at 15 k-points) and 25 min (with a search for the band edges over many further k-points) on 16 vCPUs (Intel Xeon).", "Together these used 18 vCPU-hours."]}}